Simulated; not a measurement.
{"formula": "CrSn2F6", "space_group": "P-1", "property": "magnetic ordering temperature, exchange couplings and magnons", "method": {"name": "r²SCAN+U+rVV10 (U = 1 eV on Cr) fit to collinear orders' energies, with a classical Monte Carlo", "program": "The DFT code and UppASD 6.0.2", "known_error": "On oxides and fluorides with a U it was mostly too low, and came within a quarter of the measured ordering temperature for 7 of 9 in our first test but only 1 of 11 in a second, where it gave 0.1 to 2 times the measured one, and it was far too high for a ferromagnetic iodide."}, "notes": ["These values belong to the calculated collinear order, which may well not be the real one, and another order would have others.", "The couplings are from the energies of collinear orders, with the relaxed crystal held. 28 runs were made, in cells of up to 36 atoms. The k-meshes have 18 to 45 points.", "The Curie–Weiss temperature is much rougher than an ordering temperature, and can have the wrong sign where couplings compete.", "With the same couplings, quantum spins S would have mean-field and Curie–Weiss temperatures (S + 1)/S times as large as these classical ones.", "With a U the couplings and magnons may still be too strong. Classical spins order too low, which can hide that in the temperature.", "The values leave out spin–orbit coupling.", "The remaining notes are on the crystal's structure and ground state.", "In our tests on five chlorides and bromides, the gap in r²SCAN with a U was up to 1.5 eV too narrow. We have tested no fluoride, whose gap may be several eV too narrow.", "r²SCAN+U+rVV10 can choose the wrong magnetic order, or give one to a crystal that really has none."], "caution": "Some of these results are doubtful; see the notes after them.", "structure": {"cell": {"a": 4.333, "b": 5.299, "c": 6.578, "alpha": 111.66, "beta": 98.27, "gamma": 91.94}, "sites": [["Cr", "1a", 0, 0, 0], ["Sn", "2i", 0.3865, 0.3245, 0.6703], ["F", "2i", 0.2232, 0.3261, 0.2355], ["F", "2i", 0.303, 0.7743, 0.0847], ["F", "2i", 0.2857, 0.8573, 0.5387]], "relaxed_in": "r²SCAN+U+rVV10 (U = 1 eV on Cr)", "starting_structure": "a calculated one from the Alexandria database"}, "values": {"neel_temperature_K": null}, "ground_state": {"method": "r²SCAN+U+rVV10", "program": "dft", "energy_above_hull_meV_per_atom": 110, "magnetic_order": "antiferromagnetic", "kind_of_order_is_decided_in_this_method": false}, "notes_on_the_results": {"notes": ["The fit is too poor for any of the figures below to be given as a value. Such a misfit comes from couplings of more than two spins, from orbitals that are filled differently in different orders, or from longer couplings than could be fitted.", "They are fitted to E = −Σ J e·e over pairs of unit vectors, so a positive J favours parallel spins. There are 7 couplings, out to 7.3 Å, which take in those of longer bonds. Of the couplings, 4 are too small to tell from none, and taken as none. The fit misses the energies by 0.09 meV per spin, where those energies span 1.0 meV per spin. The spins are Cr 4.0 μB, by the orders' net moments.", "The chief couplings in meV, each with the first atom's number of such neighbours and how their spins lie: Cr–Cr −0.25 (2 at 4.33 Å, opposed), −0.14 (2 at 6.58 Å, opposed), +0.15 (2 at 6.73 Å, parallel).", "All of one atom's couplings add up to: Cr +1.08 meV. In such a sum each counts as positive where it favours this order. In the model, parallel spins lie 0.78 meV per spin above this order, with the structure held.", "In the model this order is stable against every small turn, so no spiral, canting or other order lies lower.", "In a classical Monte Carlo (UppASD) it orders at 2.9 K, against 4.2 K in mean field. The Curie–Weiss temperature is −1.9 K for these classical spins.", "Magnons, by UppASD's linear spin-wave theory without anisotropy: their band is 0.68 meV wide, and long waves travel at 0.31 km/s in the fastest direction and 0.13 in the slowest.", "The remaining notes are on the crystal's structure and ground state.", "Started from a learned potential's guess instead, DFT relaxes the crystal into another form, with space group P-1 and 15.39 Å³ per atom, which is 16 meV per atom lower, and which the energy above the hull doesn't count."]}, "run_times": {"this_property": ["r²SCAN+U+rVV10 single point, 28 runs (spin-polarised): from 4 s (18 atoms, 36 k-points) to 49 s (36 atoms, 18 k-points) on 16 vCPUs, summing to 8.4 min.", "UppASD, classical Heisenberg Monte Carlo temperature scan with the model's ground state and spin waves (2 spins and 6 couplings per cell, supercells of some thousands of spins): 20 s on 16 vCPUs (AMD EPYC).", "Together these used 2.3 vCPU-hours."]}}